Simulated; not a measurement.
{"formula": "NiVO4", "space_group": "Imma", "property": "magnetic ground state among collinear orders", "method": {"name": "r²SCAN+U (U = 2.4 eV on Ni and 1 eV on V)", "program": "dft", "known_error": "On oxides and halides with a U in our tests, it told rightly whether a magnet has a net moment or is an antiferromagnet in 158 of 184, missed measured ordered moments by 0.3 μB on average, and gave an order to 10 of 11 that really have none."}, "notes": ["The moments are spins alone, and a site's is that within a sphere whose radius is about 0.4 of its atom's shortest bond.", "In our tests on oxides, the gap in r²SCAN with a U missed measured ones by 0.5 eV on average, and was about as often too wide as too narrow."], "caution": "Some of these results are doubtful; see the notes after them.", "structure": {"cell": {"a": 5.715, "b": 6.108, "c": 6.813}, "sites": [["Ni", "4c", 0.25, 0.25, 0.25], ["V", "4e", 0, 0.25, 0.7084], ["O", "8h", 0, 0.052, 0.2369], ["O", "8i", 0.2365, 0.25, 0.5621]], "relaxed_in": "r²SCAN+U (U = 2.4 eV on Ni and 1 eV on V)", "starting_structure": "a calculated one from the Alexandria database"}, "values": {"magnetic_order": "antiferromagnetic", "kind_of_order_is_decided_in_this_method": true, "net_moment_μB_per_formula_unit": 0.0, "site_moments_μB": {"Ni": [1.0, -1.0]}, "list_of_orders": [{"order": "the ground state's order (spins opposed in all of the Ni–Ni pairs at 2.86 Å, half at 4.58 Å and all at 6.11 Å)", "energy_meV_per_magnetic_atom": -6.0}, {"order": "spins opposed in half of the Ni–Ni pairs at 2.86 Å, half at 4.58 Å and none at 6.11 Å", "energy_meV_per_magnetic_atom": -3.8}, {"order": "spins opposed in all of the Ni–Ni pairs at 2.86 Å, all at 4.58 Å and none at 6.11 Å", "energy_meV_per_magnetic_atom": -3.5}, {"order": "spins opposed in all of the Ni–Ni pairs at 2.86 Å, none at 4.58 Å and none at 6.11 Å", "energy_meV_per_magnetic_atom": -2.9}, {"order": "parallel spins", "energy_meV_per_magnetic_atom": 0}]}, "ground_state": {"method": "r²SCAN+U", "program": "dft", "energy_above_hull_meV_per_atom": 128}, "notes_on_the_results": {"notes": ["By their coarse meshes of k-points, the list's energies can be several meV off.", "Spins are opposed in all of the Ni–Ni pairs at 2.86 Å.", "This is the lowest state found from ten collinear starts. The list's distances and energies, per Ni, are from rougher runs with fewer k-points, on the structure relaxed from parallel spins. With the full k-points, and relaxed only where that promised a gain, this state lies 6.0 meV per Ni below parallel spins. The list leaves out further states, from −1.8 up.", "The electrons with a U may settle in several states, and this is the lowest that a search found in this cell."]}}